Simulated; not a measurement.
{"material": "amorphous Ta₀.₈Hf₀.₂O₂.₄ on monolayer WSe₂", "family": "amorphous insulators on monolayer channels", "design": {"channel": "WSe2", "host": "Ta", "guest": "Hf", "share": 0.2, "nitrogen": 0}, "what": "one periodic stack of amorphous Ta₀.₈Hf₀.₂O₂.₄ and monolayer WSe₂, with two interfaces", "formula": "Hf7Ta28W12H8O88Se24", "method": "A stack is periodic, with one perfect trigonal prismatic sheet of 12 formula units between the two faces of a film of the insulator. The film was melted and quenched alone by the learned potential PET-MAD, with every mass set to 25 u, and four hydrogens on each face, which extra anions balance (two H₂O in an oxide). Restraints kept it within 21 Å, the anions apart, and each hydrogen on an anion near its face. That potential, with D3's dispersion, laid the sheet on the film and set the stack's height. Then r²SCAN+rVV10 relaxed its atoms for up to about eight steps at Γ, and r²SCAN at one other k-point lined up the sheet and the film's middle by the potentials at their atoms. The insulator's edges are medians over 6 cells of the glass alone, which PET-MAD quenched and r²SCAN relaxed. They are from PBE0 with 1/ε∞ of exact exchange, in one snapshot of PET-MAD's zero-point and 300 K vibrations. The sheet is cut from the 2H crystal, as r²SCAN+rVV10 relaxes that. Its edges are the free sheet's in HSE06, each moved as spin–orbit coupling moves r²SCAN's. The code is our DFT code, but for the crystal, the spin–orbit shifts and the glass's ε∞, which are VASP's.", "check_against_measurements": {"summary": "This method failed its check, against 20 barriers for holes by photoemission on MoS₂ and WS₂ of one or more layers. A change of insulator was 1.31 eV off (root mean square), where 0.5 was allowed and predicting no change gives 1.28. The values were 1.0 eV off, and the worst, one each of TiO₂ and ZnO, 2.5 eV. Three changes of channel on silica were 0.95 eV off, against 0.57. Six conduction edges by internal photoemission were from 0.4 eV too low to 1.4 eV too high. These figures are from before hydrogen was tethered to the anions in the melt. The channel's gap, which the barrier for electrons subtracts, is unchecked, as are the density, the permittivity and the bonds.", "properties": {}}, "caveats": ["The barriers rest on the dipoles of the film's faces, which the potential and the assumed amount of hydrogen set, and the standard errors leave that out. The potential feels no long-range field, and nothing keeps a film unpolarised. So a stack's barriers are for the film's middle, between faces whose own can differ by 2 eV. An insulator that is grown on a sheet may meet it quite differently, and its screening of the sheet's gap isn't included.", "A stack has a gap if r²SCAN gives it over 0.3 eV at its one k-point. The others are averaged in, and the mean is unsound if they are the majority.", "By our own rule, a cell is partly crystallised if its cations' strongest Bragg peak is over half a perfect crystal's. Glassy ones have 0.15 to 0.4 of it, and some lie between.", "The hybrid's gaps of these glasses can miss those of real films by about 2 eV either way. Silica's is 9.9 eV against a measured 8.9 (Afanas'ev and Stesmans, 2000).", "The quick quench leaves defects in some films, such as molecules of water, or silicon with under four anions."], "this_stack": {"electron_barrier_ev": 0.403, "hole_barrier_ev": 3.592, "r2scan_gap_at_one_k_point_ev": 1.868}, "mean_of_all_stacks": {"electron_barrier_ev": 0.631, "hole_barrier_ev": 3.361, "percent_with_a_gap": 100.0}, "partly_crystallised": false, "strongest_bragg_peak_of_the_cations": 0.227, "closest_pair_across_without_hydrogen": {"atoms": "Se–O", "angstrom": 2.92}, "hydrogens_on_no_anion": 0, "quench_ps": 14.1, "structure_from_learned_potential": {"lattice_angstrom": [[11.424, 0.0, 0.0], [-5.712, 9.894, 0.0], [0.0, 0.0, 27.16]], "sites_fractional": [["W", 0.1725, 0.6808, 0.0581], ["Se", 0.8395, 0.347, 0.9972], ["Se", 0.8393, 0.3478, 0.1196], ["W", 0.3385, 0.014, 0.0575], ["Se", 0.0053, 0.6803, 0.997], ["Se", 0.0063, 0.6807, 0.1195], ["W", 0.1727, 0.1807, 0.0587], ["Se", 0.8383, 0.8472, 0.9974], ["Se", 0.8391, 0.8469, 0.1201], ["W", 0.3391, 0.5138, 0.0585], ["Se", 0.006, 0.1801, 0.998], ["Se", 0.0062, 0.1808, 0.1201], ["W", 0.505, 0.8466, 0.0587], ["Se", 0.1724, 0.5134, 0.9971], ["Se", 0.1727, 0.515, 0.1196], ["W", 0.506, 0.349, 0.0582], ["Se", 0.1712, 0.0139, 0.9968], ["Se", 0.1725, 0.013, 0.1194], ["W", 0.6723, 0.6802, 0.0588], ["Se", 0.3386, 0.3471, 0.9971], ["Se", 0.3393, 0.3477, 0.1199], ["W", 0.8392, 0.0136, 0.059], ["Se", 0.5061, 0.6808, 0.9977], ["Se", 0.5052, 0.6804, 0.1199], ["W", 0.6728, 0.1813, 0.0584], ["Se", 0.3395, 0.847, 0.9966], ["Se", 0.3388, 0.8483, 0.1184], ["W", 0.8385, 0.5141, 0.0584], ["Se", 0.5068, 0.1819, 0.9968], ["Se", 0.5048, 0.1812, 0.1184], ["W", 0.0049, 0.8468, 0.0584], ["Se", 0.6728, 0.5149, 0.997], ["Se", 0.6723, 0.5141, 0.12], ["W", 0.0062, 0.3473, 0.0586], ["Se", 0.6714, 0.013, 0.9984], ["Se", 0.6718, 0.0142, 0.1199], ["O", 0.2988, 0.161, 0.4706], ["O", 0.878, 0.5737, 0.6624], ["O", 0.6592, 0.4532, 0.8776], ["Ta", 0.8622, 0.4371, 0.5133], ["O", 0.5134, 0.3481, 0.796], ["O", 0.7813, 0.8149, 0.4371], ["O", 0.477, 0.5691, 0.4467], ["O", 0.9594, 0.3592, 0.4776], ["O", 0.4566, 0.9892, 0.7012], ["O", 0.4788, 0.5451, 0.8875], ["O", 0.252, 0.5874, 0.4088], ["O", 0.7874, 0.3387, 0.8158], ["Ta", 0.7145, 0.5502, 0.6896], ["O", 0.4471, 0.2186, 0.5579], ["O", 0.5844, 0.7514, 0.6784], ["O", 0.1243, 0.6891, 0.4643], ["Hf", 0.0461, 0.8919, 0.6205], ["O", 0.5421, 0.3754, 0.4529], ["O", 0.5333, 0.9071, 0.2729], ["O", 0.5304, 0.7252, 0.577], ["O", 0.2876, 0.562, 0.8404], ["Hf", 0.1946, 0.7324, 0.3921], ["Ta", 0.104, 0.3371, 0.4963], ["Ta", 0.3986, 0.2041, 0.6237], ["O", 0.0938, 0.2955, 0.5647], ["O", 0.6981, 0.2849, 0.5056], ["O", 0.2598, 0.936, 0.3919], ["Ta", 0.2161, 0.0267, 0.3477], ["O", 0.6177, 0.9304, 0.3702], ["O", 0.644, 0.6812, 0.8146], ["Ta", 0.6501, 0.6611, 0.5783], ["O", 0.0535, 0.5469, 0.5449], ["O", 0.2516, 0.5095, 0.5037], ["O", 0.2295, 0.1759, 0.7331], ["Ta", 0.9068, 0.7987, 0.3877], ["O", 0.7266, 0.9772, 0.5481], ["O", 0.7909, 0.7244, 0.7168], ["Hf", 0.6313, 0.5834, 0.3298], ["Hf", 0.6759, 0.6008, 0.4667], ["O", 0.9844, 0.9792, 0.6732], ["Ta", 0.7715, 0.8824, 0.6762], ["O", 0.5223, 0.0189, 0.5065], ["O", 0.7443, 0.0917, 0.8068], ["O", 0.8181, 0.7983, 0.6197], ["O", 0.4959, 0.0818, 0.2319], ["Ta", 0.5351, 0.8925, 0.5501], ["O", 0.0229, 0.7363, 0.5766], ["O", 0.268, 0.301, 0.8172], ["Ta", 0.8016, 0.9467, 0.4881], ["O", 0.3193, 0.502, 0.6548], ["O", 0.0306, 0.4256, 0.7753], ["O", 0.2665, 0.7579, 0.3226], ["O", 0.6215, 0.5293, 0.6294], ["O", 0.5275, 0.5266, 0.7222], ["O", 0.3899, 0.8253, 0.4269], ["Ta", 0.7108, 0.4498, 0.8119], ["O", 0.2237, 0.9234, 0.5166], ["Ta", 0.8599, 0.2573, 0.7724], ["O", 0.2779, 0.0161, 0.6314], ["Ta", 0.398, 0.3433, 0.7468], ["Ta", 0.1586, 0.3481, 0.6319], ["O", 0.5691, 0.8249, 0.4791], ["O", 0.3509, 0.7577, 0.5212], ["Ta", 0.1349, 0.0201, 0.4949], ["O", 0.7772, 0.7965, 0.3377], ["O", 0.7367, 0.0163, 0.6519], ["O", 0.8488, 0.631, 0.8071], ["O", 0.0646, 0.4572, 0.6386], ["O", 0.8186, 0.9482, 0.7416], ["Ta", 0.0005, 0.5687, 0.6153], ["O", 0.266, 0.7887, 0.2189], ["O", 0.9884, 0.0813, 0.4916], ["Hf", 0.8429, 0.7988, 0.7897], ["O", 0.0586, 0.2313, 0.6804], ["O", 0.5526, 0.6866, 0.2953], ["O", 0.5366, 0.122, 0.4226], ["Ta", 0.6511, 0.8693, 0.3101], ["Ta", 0.4908, 0.677, 0.8378], ["O", 0.2755, 0.2664, 0.62], ["Ta", 0.3502, 0.8796, 0.2712], ["O", 0.3012, 0.2012, 0.3675], ["O", 0.0101, 0.7164, 0.3742], ["Hf", 0.5035, 0.1999, 0.4885], ["O", 0.0293, 0.9608, 0.348], ["O", 0.7596, 0.2117, 0.7145], ["O", 0.5828, 0.524, 0.533], ["O", 0.8088, 0.9924, 0.2736], ["O", 0.2276, 0.7271, 0.6027], ["Ta", 0.3744, 0.6549, 0.46], ["O", 0.0627, 0.3231, 0.8683], ["O", 0.836, 0.4413, 0.583], ["Ta", 0.0428, 0.0863, 0.7344], ["Ta", 0.749, 0.9937, 0.861], ["O", 0.4552, 0.7107, 0.7724], ["O", 0.9991, 0.1968, 0.7773], ["O", 0.5658, 0.8445, 0.8724], ["Hf", 0.3759, 0.352, 0.4182], ["O", 0.0329, 0.9475, 0.7739], ["O", 0.1894, 0.307, 0.4438], ["O", 0.4573, 0.2893, 0.6901], ["O", 0.8321, 0.1185, 0.9069], ["O", 0.0848, 0.0085, 0.5634], ["O", 0.8542, 0.9175, 0.8483], ["O", 0.6836, 0.4995, 0.279], ["O", 0.7106, 0.4356, 0.7381], ["O", 0.7441, 0.6069, 0.3935], ["O", 0.2805, 0.003, 0.287], ["O", 0.3184, 0.7171, 0.6946], ["O", 0.2928, 0.4473, 0.7504], ["Ta", 0.5685, 0.9818, 0.4325], ["O", 0.765, 0.7657, 0.5231], ["Ta", 0.1634, 0.4001, 0.8111], ["O", 0.1209, 0.799, 0.6711], ["Ta", 0.4159, 0.6218, 0.709], ["O", 0.829, 0.5635, 0.4848], ["Ta", 0.2988, 0.844, 0.6577], ["Ta", 0.6159, 0.0888, 0.6677], ["O", 0.5858, 0.2079, 0.6342], ["O", 0.0327, 0.8989, 0.4455], ["O", 0.4623, 0.457, 0.3592], ["O", 0.4875, 0.9401, 0.6124], ["Ta", 0.1746, 0.7408, 0.5283], ["O", 0.7583, 0.0576, 0.4505], ["H", 0.5714, 0.0741, 0.2198], ["H", 0.6667, 0.4094, 0.2743], ["H", 0.4672, 0.1171, 0.2048], ["H", 0.8911, 0.9928, 0.282], ["H", 0.9832, 0.2513, 0.8857], ["H", 0.2471, 0.2284, 0.8398], ["H", 0.5928, 0.4797, 0.8871], ["H", 0.3925, 0.4861, 0.9024]]}, "structure_after_r2scan": {"lattice_angstrom": [[11.424, 0.0, 0.0], [-5.712, 9.894, 0.0], [0.0, 0.0, 27.16]], "sites_fractional": [["W", 0.1506, 0.7351, 0.0599], ["Se", 0.8178, 0.4015, 0.9988], ["Se", 0.8171, 0.4014, 0.1219], ["W", 0.317, 0.0687, 0.0592], ["Se", 0.9834, 0.7344, 0.9985], ["Se", 0.9844, 0.735, 0.1217], ["W", 0.1503, 0.2346, 0.0605], ["Se", 0.8161, 0.9012, 0.999], ["Se", 0.8174, 0.9012, 0.1218], ["W", 0.3168, 0.5687, 0.0604], ["Se", 0.9846, 0.2357, 0.9994], ["Se", 0.9842, 0.2351, 0.1222], ["W", 0.4828, 0.9011, 0.0602], ["Se", 0.1504, 0.5679, 0.9986], ["Se", 0.1507, 0.5693, 0.1219], ["W", 0.4846, 0.4023, 0.0601], ["Se", 0.1492, 0.0682, 0.9983], ["Se", 0.1508, 0.0674, 0.1214], ["W", 0.6499, 0.7345, 0.0605], ["Se", 0.3167, 0.4013, 0.9992], ["Se", 0.3175, 0.4021, 0.1217], ["W", 0.8176, 0.0685, 0.0605], ["Se", 0.4835, 0.7346, 0.9987], ["Se", 0.4831, 0.735, 0.122], ["W", 0.6505, 0.235, 0.0601], ["Se", 0.3173, 0.9013, 0.998], ["Se", 0.3165, 0.9033, 0.1206], ["W", 0.8174, 0.5681, 0.0604], ["Se", 0.4849, 0.2361, 0.9983], ["Se", 0.4829, 0.2344, 0.1212], ["W", 0.9836, 0.901, 0.0601], ["Se", 0.6517, 0.5689, 0.9989], ["Se", 0.6508, 0.5683, 0.1219], ["W", 0.9845, 0.402, 0.0606], ["Se", 0.6504, 0.068, 0.9991], ["Se", 0.6499, 0.0677, 0.1216], ["O", 0.3065, 0.1479, 0.4699], ["O", 0.8796, 0.5555, 0.6626], ["O", 0.6658, 0.4425, 0.8777], ["Ta", 0.8694, 0.4258, 0.5144], ["O", 0.5175, 0.331, 0.7965], ["O", 0.7905, 0.8023, 0.4368], ["O", 0.4858, 0.5571, 0.4468], ["O", 0.9655, 0.3451, 0.4783], ["O", 0.4601, 0.9706, 0.7003], ["O", 0.4863, 0.5371, 0.8904], ["O", 0.263, 0.5737, 0.4059], ["O", 0.7908, 0.3219, 0.816], ["Ta", 0.718, 0.5325, 0.6894], ["O", 0.4462, 0.1946, 0.5583], ["O", 0.5874, 0.7352, 0.6789], ["O", 0.1353, 0.6724, 0.4626], ["Hf", 0.0499, 0.8747, 0.6191], ["O", 0.5495, 0.3614, 0.4523], ["O", 0.5427, 0.8993, 0.2743], ["O", 0.534, 0.7079, 0.576], ["O", 0.2911, 0.5435, 0.8401], ["Hf", 0.2047, 0.7199, 0.3894], ["Ta", 0.1098, 0.3213, 0.4952], ["Ta", 0.4011, 0.1855, 0.6243], ["O", 0.103, 0.2826, 0.564], ["O", 0.7032, 0.2738, 0.508], ["O", 0.2695, 0.9229, 0.3912], ["Ta", 0.2267, 0.0132, 0.3463], ["O", 0.6322, 0.9214, 0.3702], ["O", 0.645, 0.6634, 0.8131], ["Ta", 0.6527, 0.6424, 0.5776], ["O", 0.0612, 0.5342, 0.5453], ["O", 0.256, 0.4958, 0.5026], ["O", 0.2343, 0.1567, 0.7326], ["Ta", 0.9153, 0.7854, 0.3873], ["O", 0.7331, 0.9619, 0.5484], ["O", 0.793, 0.7075, 0.7162], ["Hf", 0.6402, 0.5724, 0.3292], ["Hf", 0.6828, 0.586, 0.4659], ["O", 0.9888, 0.9613, 0.6724], ["Ta", 0.7758, 0.8648, 0.6756], ["O", 0.5311, 0.0059, 0.5065], ["O", 0.7543, 0.0769, 0.8083], ["O", 0.822, 0.7795, 0.619], ["O", 0.4897, 0.0708, 0.2309], ["Ta", 0.542, 0.877, 0.5488], ["O", 0.0309, 0.7242, 0.5735], ["O", 0.2717, 0.2821, 0.8166], ["Ta", 0.8091, 0.9323, 0.4881], ["O", 0.3244, 0.4856, 0.6546], ["O", 0.0348, 0.4077, 0.7754], ["O", 0.2742, 0.7435, 0.3204], ["O", 0.6223, 0.5118, 0.6297], ["O", 0.5294, 0.509, 0.7225], ["O", 0.3997, 0.8118, 0.4259], ["Ta", 0.7152, 0.4341, 0.8125], ["O", 0.2327, 0.9095, 0.5156], ["Ta", 0.863, 0.2395, 0.7729], ["O", 0.2778, 0.9965, 0.6336], ["Ta", 0.4016, 0.3258, 0.7474], ["Ta", 0.1634, 0.3341, 0.6314], ["O", 0.5787, 0.8133, 0.4787], ["O", 0.3596, 0.7445, 0.5192], ["Ta", 0.1437, 0.0059, 0.4945], ["O", 0.7886, 0.786, 0.3373], ["O", 0.74, 0.9982, 0.6511], ["O", 0.8543, 0.6156, 0.8071], ["O", 0.0714, 0.4454, 0.6376], ["O", 0.8223, 0.9325, 0.7406], ["Ta", 0.0141, 0.5644, 0.6164], ["O", 0.2887, 0.7718, 0.2154], ["O", 0.9966, 0.0686, 0.4914], ["Hf", 0.8463, 0.7809, 0.7897], ["O", 0.063, 0.2149, 0.6791], ["O", 0.5623, 0.677, 0.2958], ["O", 0.545, 0.1089, 0.4226], ["Ta", 0.6626, 0.8597, 0.3087], ["Ta", 0.4939, 0.66, 0.8389], ["O", 0.2806, 0.2497, 0.6204], ["Ta", 0.3599, 0.8653, 0.2683], ["O", 0.3172, 0.1882, 0.3664], ["O", 0.0188, 0.703, 0.3736], ["Hf", 0.5114, 0.1855, 0.4884], ["O", 0.0408, 0.95, 0.35], ["O", 0.7596, 0.1911, 0.7154], ["O", 0.5888, 0.5056, 0.5326], ["O", 0.8127, 0.9768, 0.2686], ["O", 0.2382, 0.7123, 0.5999], ["Ta", 0.3797, 0.6395, 0.4586], ["O", 0.0619, 0.3014, 0.8667], ["O", 0.8453, 0.4384, 0.5832], ["Ta", 0.0476, 0.0687, 0.7337], ["Ta", 0.7541, 0.9741, 0.8623], ["O", 0.4544, 0.6921, 0.7724], ["O", 0.0047, 0.1798, 0.7756], ["O", 0.5686, 0.8281, 0.8716], ["Hf", 0.3837, 0.3379, 0.4167], ["O", 0.0355, 0.9274, 0.772], ["O", 0.1969, 0.2947, 0.4422], ["O", 0.4634, 0.2741, 0.6903], ["O", 0.8337, 0.0927, 0.9096], ["O", 0.0915, 0.9931, 0.5629], ["O", 0.8606, 0.8999, 0.8478], ["O", 0.6978, 0.4914, 0.2798], ["O", 0.7151, 0.4213, 0.739], ["O", 0.7515, 0.5939, 0.3933], ["O", 0.28, 0.9815, 0.285], ["O", 0.321, 0.6992, 0.6932], ["O", 0.2952, 0.4285, 0.7501], ["Ta", 0.5781, 0.9685, 0.4315], ["O", 0.7682, 0.7494, 0.5228], ["Ta", 0.1669, 0.3823, 0.8109], ["O", 0.1176, 0.7632, 0.665], ["Ta", 0.4203, 0.6049, 0.7099], ["O", 0.8374, 0.551, 0.4842], ["Ta", 0.3064, 0.8267, 0.6559], ["Ta", 0.6201, 0.0716, 0.6674], ["O", 0.5901, 0.191, 0.6341], ["O", 0.0398, 0.8826, 0.4463], ["O", 0.4715, 0.4473, 0.3592], ["O", 0.4895, 0.9214, 0.6116], ["Ta", 0.182, 0.7254, 0.5266], ["O", 0.7669, 0.0455, 0.4518], ["H", 0.5615, 0.081, 0.2091], ["H", 0.7, 0.4105, 0.2726], ["H", 0.4423, 0.1087, 0.2135], ["H", 0.8949, 0.9734, 0.2682], ["H", 0.9893, 0.2308, 0.8868], ["H", 0.259, 0.2155, 0.8409], ["H", 0.6016, 0.4682, 0.8902], ["H", 0.4046, 0.4813, 0.9088]]}, "definitions": "The barrier for holes is the channel's valence edge less the insulator's, and that for electrons is the insulator's conduction edge less the channel's. By our own rule, the glass's valence edge passes over one filled level for every 20 anions, which in oxides usually puts it 0.2 to 0.7 eV under the highest, and with nitrogen can put it further. Its conduction edge passes over up to as many empty levels that are spread over fewer than ten atoms.", "run_times": ["r²SCAN and HSE06 on the channel in our DFT code, 2 runs (3 to 12 atoms): 24 to 45 s each on 16 vCPUs (AMD EPYC, Intel Xeon).", "melt, quench and vibrations of the glass with PET-MAD, 6 runs (102 atoms): 1,448 to 2,273 s each on 4 vCPUs (AMD EPYC).", "r²SCAN relaxation of the glass in our DFT code, 6 runs (102 atoms): 154 to 651 s each on 16 vCPUs (AMD EPYC, Intel Xeon).", "levels of the glass in our DFT code, once with HSE06 and twice with dielectric-dependent PBE0, 6 runs (102 atoms): 283 to 591 s each on 16 vCPUs (AMD EPYC, Intel Xeon).", "melt and quench of the film with PET-MAD, 16 runs (131 atoms): 1,069 to 2,166 s each on 4 vCPUs (AMD EPYC, Intel Xeon).", "relaxation of the sheet on the film with PET-MAD and D3, 16 runs (167 atoms): 312 to 773 s each on 4 vCPUs (AMD EPYC, Intel Xeon).", "r²SCAN+rVV10 relaxation of the stack in our DFT code, 16 runs (167 atoms): 87 to 355 s each on 16 vCPUs (AMD EPYC, Intel Xeon)."]}